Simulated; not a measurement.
{"formula": "BaCd2Ge2", "space_group": "I4/mmm", "property": "phonon spectrum", "method": {"name": "harmonic phonons by finite displacements in r²SCAN", "program": "The DFT code for the forces and phonopy 4.13 for the interpolation, with our own scripts for the force constants and sums", "known_error": "In our tests on crystals that r²SCAN makes metals without moments, the entropy at 298 K was typically 2% from the measured one and at worst 13% too low (13 crystals), the highest optical frequency at Γ, without any longitudinal shift, typically 4% and at worst 14% (14), and the zone's boundary wasn't tested."}, "notes": ["The force constants are from frozen waves at 10 distinct wavevectors, on a superlattice that is at least 13 Å across.", "The electrons are smeared by 0.15 eV, which weakens any anomaly that comes from the Fermi surface.", "The sums over the modes are given whether or not the crystal survives to each temperature, and leave out anharmonicity, thermal expansion and the electrons' part.", "The k-points can move a metal's low modes far: in our tests a denser mesh raised one by half in one metal, and made a large imaginary one real in another.", "An instability that the Fermi surface causes between the calculated wavevectors could be missed, as could a weak one to a uniform strain.", "The Debye temperature is that of a Debye spectrum with the same mean frequency, and can lie far from the usual one, which rests on the sound waves.", "The dispersion's lines are in the reciprocal axes of the conventional cell, and run from Γ up to the wave that doubles the primitive cell. A point with * is interpolated, which is least sure for the lowest branches, and can make a real mode imaginary.", "Wavevectors q are in the reciprocal axes of the conventional cell."], "values": {"has_imaginary_modes": false, "highest_frequency_cm-1": 212, "optical_frequencies_at_gamma_cm-1": [19, 19, 82, 85, 85, 85, 130, 130, 146, 148, 148, 212], "frequencies_at_zone_boundary_cm-1": {"q = (0, 0, 1)": [41, 41, 50, 50, 71, 71, 81, 89, 90, 131, 141, 141, 150, 150, 193], "q = (1/2, 0, 1/2)": [43, 54, 55, 61, 71, 79, 83, 100, 110, 137, 137, 143, 147, 148, 202], "q = (1/2, 1/2, 0)": [52, 62, 67, 81, 82, 82, 82, 93, 110, 136, 136, 146, 146, 150, 205]}, "dispersion_cm-1": {"(ζ, 0, 0)": {"ζ = 0": [0, 0, 0, 19, 19, 82, 85, 85, 85, 130, 130, 146, 148, 148, 212], "ζ = 1/4*": [30, 38, 41, 54, 62, 73, 85, 87, 93, 133, 138, 139, 149, 154, 207], "ζ = 1/2": [48, 48, 55, 65, 70, 79, 88, 97, 104, 138, 139, 140, 143, 149, 199], "ζ = 3/4*": [48, 51, 53, 62, 70, 73, 82, 95, 99, 129, 142, 146, 146, 150, 196], "ζ = 1": [41, 41, 50, 50, 71, 71, 81, 89, 90, 131, 141, 141, 150, 150, 193]}, "(ζ, ζ, 0)": {"ζ = 0": [0, 0, 0, 19, 19, 82, 85, 85, 85, 130, 130, 146, 148, 148, 212], "ζ = 1/8*": [27, 28, 40, 42, 45, 76, 83, 84, 91, 133, 135, 140, 149, 154, 209], "ζ = 1/4": [45, 50, 56, 68, 69, 77, 83, 91, 94, 133, 139, 141, 148, 160, 206], "ζ = 3/8*": [48, 63, 68, 68, 78, 82, 91, 93, 100, 137, 140, 142, 144, 158, 205], "ζ = 1/2": [52, 62, 67, 81, 82, 82, 82, 93, 110, 136, 136, 146, 146, 150, 205]}, "(0, 0, ζ)": {"ζ = 0": [0, 0, 0, 19, 19, 82, 85, 85, 85, 130, 130, 146, 148, 148, 212], "ζ = 1/4*": [13, 13, 24, 26, 26, 83, 83, 85, 88, 132, 132, 144, 149, 149, 210], "ζ = 1/2": [27, 27, 37, 37, 47, 79, 79, 86, 96, 136, 136, 140, 149, 149, 203], "ζ = 3/4*": [37, 37, 45, 45, 68, 74, 74, 88, 97, 134, 140, 140, 150, 150, 196], "ζ = 1": [41, 41, 50, 50, 71, 71, 81, 89, 90, 131, 141, 141, 150, 150, 193]}}, "density_of_states": {"bin_width_cm-1": 20, "percent_of_modes": [0, 3, 14, 22, 18, 4, 13, 21, 0, 1, 5]}, "mean_frequency_cm-1": 104, "mean_frequency_by_element_cm-1": {"Ba": 79, "Cd": 88, "Ge": 133}, "debye_temperature_of_the_mean_frequency_K": 200, "widest_gap_cm-1": 33, "branch_groups": [{"branches": 9, "range_cm-1": [0, 118], "kinetic_energy_percent": {"Cd": 52, "Ba": 32, "Ge": 16}}, {"branches": 5, "range_cm-1": [126, 160], "kinetic_energy_percent": {"Ge": 71, "Cd": 26}}, {"branches": 1, "range_cm-1": [193, 212], "kinetic_energy_percent": {"Ge": 96}}], "zero_point_energy_meV_per_atom": 19.4, "vibrational_free_energy_meV_per_atom": {"50 K": 18, "100 K": 11, "200 K": -19, "298 K": -60, "600 K": -231, "1000 K": -517}, "vibrational_entropy_J_per_K_mol_atoms": {"50 K": 8.1, "100 K": 19.9, "200 K": 35.4, "298 K": 45.0, "600 K": 62.2, "1000 K": 74.9}, "isochoric_heat_capacity_J_per_K_mol_atoms": {"50 K": 13.1, "100 K": 20.4, "200 K": 23.6, "298 K": 24.3, "600 K": 24.8, "1000 K": 24.9}, "isochoric_specific_heat_at_298_K_J_per_g_K": 0.24, "mean_on_site_force_constant_N_per_m": {"Ba": 55, "Cd": 60, "Ge": 85}, "rms_displacement_along_one_axis_at_298_K_Å": {"Ba": 0.11, "Cd": 0.121, "Ge": 0.112}, "rms_displacement_along_one_axis_at_0_K_Å": {"Ba": 0.041, "Cd": 0.045, "Ge": 0.046}, "rms_displacement_by_axis_at_298_K_Å": {"Ba": {"c": 0.118, "perpendicular to c": 0.106}, "Cd": {"c": 0.117, "perpendicular to c": 0.123}, "Ge": {"c": 0.099, "perpendicular to c": 0.117}}}, "structure": {"cell": {"a": 4.741, "c": 11.179}, "sites": [["Ba", "2a", 0, 0, 0], ["Cd", "4d", 0, 0.5, 0.25], ["Ge", "4e", 0, 0, 0.386]], "relaxed_in": "r²SCAN", "starting_structure": "a measured one from the Crystallography Open Database"}, "ground_state": {"method": "r²SCAN", "program": "dft", "energy_above_hull_meV_per_atom": 0, "magnetic_order": "none"}, "notes_on_the_results": {"notes": ["The zone's boundary is listed only where a wave doubles the cell. The softest mode there has 51% of its kinetic energy on Ge and 39% on Cd, and moves the atoms mostly perpendicular to c. Ge moves furthest."]}, "run_times": {"this_property": ["r²SCAN single point (5 atoms, 1,024 k-points): 16 s on 4 vCPUs (Intel Xeon).", "r²SCAN single point, 35 runs: from 24 s (5 atoms, 1,024 k-points) to 3.0 min (20 atoms, 256 k-points) on 16 vCPUs, summing to 54 min.", "phonopy, phonon spectrum and thermal properties from given force constants (5 atoms): 1 s on 4 vCPUs (Intel Xeon).", "phonopy, phonon density of states from given force constants (5 atoms): 1 s on 4 vCPUs (Intel Xeon).", "phonopy, phonon dispersion from given force constants (5 atoms): 1 s on 4 vCPUs (Intel Xeon).", "Together these used 15 vCPU-hours."]}}